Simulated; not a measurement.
{"formula": "NaCrNpO6", "space_group": "C2/c", "property": "band gap", "method": {"name": "HSE06, without phonons or spin–orbit coupling, but for the values that name the coupling", "program": "dft", "known_error": "In our tests on 44 magnetic insulators of 3d metals, HSE06 missed the measured gap, mostly an edge of absorption, by 0.7 eV on average, and was usually too wide."}, "notes": ["The least direct gap is taken within one spin.", "HSE06 can hold up moments and open a false gap in a compound that is really a metal, as many with one d electron or a mixed valence are.", "That is with the moments along c, and is only an estimate, since a magnet's band edges may be other states in the two methods.", "Coordinates of k are in the reciprocal axes of the conventional cell.", "The remaining notes are on the crystal's structure and ground state.", "r²SCAN can choose the wrong magnetic order, or give one to a crystal that really has none."], "caution": "The crystal's structure or ground state is in some doubt; see the notes after the results.", "structure": {"cell": {"a": 5.394, "b": 8.905, "c": 9.939, "beta": 91.13}, "sites": [["Na", "4a", 0, 0, 0], ["Cr", "4e", 0, 0.3167, 0.25], ["Np", "4e", 0, 0.6634, 0.25], ["O", "8f", 0.1302, 0.4953, 0.3539], ["O", "8f", 0.1611, 0.1908, 0.3583], ["O", "8f", 0.1886, 0.1839, 0.8504]], "relaxed_in": "r²SCAN", "starting_structure": "a calculated one from the Alexandria database"}, "values": {"band_gap_eV": 2.22, "gap_type": "indirect", "valence_top_at": "Γ", "conduction_bottom_at": "zone-boundary point k = (0, 1, 0)", "least_direct_gap_eV": 2.32, "least_direct_gap_at": "Γ", "band_gap_with_spin_orbit_eV": 2.18}, "ground_state": {"method": "r²SCAN", "program": "dft", "energy_above_hull_meV_per_atom": 150, "band_gap_eV": 0.28, "band_gap_with_spin_orbit_eV": 0.24, "magnetic_order": "ferromagnetic", "kind_of_order_is_decided_in_this_method": false}, "notes_on_the_results": {"notes": ["Both edges belong to the majority spin.", "The gap with spin–orbit coupling is HSE06's, less the 0.04 eV that the coupling takes from the gap in r²SCAN on this structure.", "The coupling changes the ground state's gap by at most a third, and on average narrows its direct gaps by under a third of the least one, so the bands are taken not to be inverted by it.", "The remaining notes are on the crystal's structure and ground state.", "The crystal's relaxation began in space group P-31c with 18 atoms in the primitive cell, and didn't keep that symmetry.", "The magnetic order is undecided, since the lowest states are too close to rank with confidence."]}, "run_times": {"this_property": ["HSE06 single point with band energies (18 atoms, 32 k-points, bands at 4 k-points, spin-polarised): 5.0 min on 16 vCPUs (Intel Xeon)."]}}